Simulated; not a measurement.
{"formula": "YPd2Ga2", "space_group": "I4/mmm", "property": "Bader charges", "method": {"name": "r²SCAN, with Bader's analysis of the density", "program": "our DFT code", "known_error": "In our tests on over 100 crystals, our DFT code's and VASP's mean charges of an element differed by 0.01 e in the median, and by about 0.3 e at most, in perchlorates, where our DFT code's match a calculation with all the electrons."}, "notes": ["A Bader charge is not an oxidation state: in a salt it's usually smaller, and in an alloy it also counts how the atoms share the space.", "Our own script averages the atoms' charges, and gives any maximum of the density on a bond between two like atoms of a non-metal or metalloid to those atoms.", "Electrons between the atoms, as in an electride, count as an atom's unless the density has a maximum there."], "caution": "The crystal's structure or ground state is in some doubt; see the notes after the results.", "structure": {"cell": {"a": 4.131, "c": 10.904}, "sites": [["Y", "2a", 0, 0, 0], ["Pd", "4e", 0, 0, 0.3799], ["Ga", "4d", 0, 0.5, 0.25]], "relaxed_in": "r²SCAN", "starting_structure": "a calculated one from the Alexandria database"}, "values": {"mean_charges_e": {"Y": 1.81, "Pd": -1.17, "Ga": 0.26}, "mean_basin_volumes_Å3": {"Y": 16.4, "Pd": 22.7, "Ga": 15.6}}, "ground_state": {"method": "r²SCAN", "program": "our DFT code", "energy_above_hull_meV_per_atom": 97, "magnetic_order": "none"}, "notes_on_the_results": {"notes": ["The remaining notes are on the crystal's structure and ground state.", "Another structure of this formula, one built by analogy with a form of CePd₂Ga₂, in space group P4/nmm, lies 79 meV per atom below the crystal."]}, "run_times": {"this_property": ["Our DFT code, r²SCAN single point with Bader charges (5 atoms, 864 k-points): 12 s on 4 vCPUs (AMD EPYC)."]}}